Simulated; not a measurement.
{"formula": "EuPd2Bi2", "space_group": "P4/nmm", "property": "magnetic moments under pressure", "method": {"name": "r²SCAN+rVV10, from cells of slightly less and more volume with the shape and atoms relaxed, at 0 K", "program": "dft", "known_error": "In our tests of r²SCAN on three strongly magnetic metals, the net moment's fall with pressure was within 12% of the measured one in two of them, but three times too small in YFe₂, and in 29 crystals whose d ln m/d ln V was 1 or more, another meta-GGA found no magnetic order in half, and typically differed by a factor of two in the rest."}, "notes": ["The values leave out spin–orbit coupling.", "The remaining notes are on the crystal's structure and ground state.", "A real form can lie above another if it is made at high pressure or temperature. DFT can also misrank two forms, as r²SCAN puts rutile above anatase, and hcp Co above bcc.", "r²SCAN can make the volume of a compound of divalent Eu 5% too small.", "r²SCAN puts europium's filled 4f states too high, which often closes a gap."], "caution": "Some of these results are doubtful; see the notes after them.", "values": {"log_moment_slope_with_log_volume": 0.03, "hydrostatic_bulk_modulus_GPa": 78.5}, "structure": {"origin_choice": 2, "cell": {"a": 4.774, "c": 10.812}, "sites": [["Eu", "2c", 0.25, 0.25, 0.2351], ["Pd", "2a", 0.75, 0.25, 0], ["Pd", "2c", 0.25, 0.25, 0.6295], ["Bi", "2b", 0.75, 0.25, 0.5], ["Bi", "2c", 0.25, 0.25, 0.8745]], "relaxed_in": "r²SCAN+rVV10", "starting_structure": "a calculated one from the Materials Project"}, "ground_state": {"method": "r²SCAN+rVV10", "program": "dft", "energy_above_hull_meV_per_atom": 31, "magnetic_order": "antiferromagnetic"}, "notes_on_the_results": {"notes": ["With 2% less and more volume (steps of 0.02 in ln V), and the shape and atoms relaxed, in the same magnetic order, the pressure changes by +1.65 and −1.49 GPa, which is a bulk modulus of 78.5 GPa. Each 1% of volume changes a by 0.41% and c by 0.19%.", "The integral of the spin density's size, which is 1.43 μB per atom, changes by −0.06% when squeezed and by +0.06% when stretched, so d ln m/d ln V is 0.03.", "Its elastic constants didn't settle whether the structure is mechanically stable, and these results are for it with its symmetry kept.", "The remaining notes are on the crystal's structure and ground state.", "Another structure of this formula, one built by analogy with a form of SrPd₂Bi₂, in space group P2_1/m, lies 6 meV per atom below the crystal.", "Spin–orbit coupling takes the ground state's density of states at the Fermi level from 0.53 to 0.77 per eV per atom. So large a change may come from a sharp peak, and is then unreliable.", "r²SCAN+rVV10 can choose the wrong magnetic order in a metal."]}, "run_times": {"this_property": ["r²SCAN+rVV10 relaxation in a fixed cell, 8 runs (20 atoms, 192 k-points, spin-polarised): from 65 s (2 steps) to 3.9 min (3 steps) on 16 vCPUs, summing to 17 min."]}}